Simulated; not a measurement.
{"material": "amorphous Si₇₈Ca₂₂ oxide", "family": "silicate glasses and oxynitrides", "design": {"base": "Si", "second": "Ca", "second_percent": 22, "third": null, "third_percent": 0, "fourth": null, "fourth_percent": 0, "nitrogen": 0}, "nominal_atomic_percent": {"Ca": 7.91, "O": 64.03, "Si": 28.06}, "method": "One cell of this glass, which learned potentials quenched from the melt and DFT then relaxed. One cell's values scatter about the glass's. Springs kept the hot anions from pairing. So fast a quench leaves more disorder than a real glass has, and the composition may really crystallise or unmix. VASP then calculated the cells in r²SCAN+rVV10 at one k-point, without spin. A cell counts as relaxed if no force is over 0.15 eV/Å. A learned potential proposes how the ions follow a strain or a field, and directions in which it slides are pinned. That can leave one cell's modulus a fifth too high. The moduli are Voigt's averages, an upper bound. Neighbours are counted within 1.32 times the cation's usual distance to its three nearest anions, and their means are over the cations. The mean bond length averages each kind of bond's median. The formation energy is from the elements' crystals and molecules, whose runs had their own cutoff and k-meshes, with no correction. The electrons' responses are plain r²SCAN's. The spectrum is of independent electrons on a finer mesh, with the empty bands raised by HSE06's shift. Tauc's line is fitted where α is 30,000 to 200,000 per cm, and no gap is given where it ends well below the cells' lowest transitions. The index is at 633 nm, from ε∞ in a finite field, with that spectrum's dispersion.", "check_against_measurements": {"summary": "Against measurements on dense films and bulk glasses of oxides and oxynitrides, this method's mean error, and its root-mean-square error in a change, were: density 1% low and 5% (45 cases); Young's modulus 18% low and 21% (29 cases); index 1% high and 3% (34 cases); dielectric constant κ 3% low and 37% (76 cases); Tauc gap 13% low and 23% (31 cases, and 1 with no value). Over amorphous materials of all sorts, they were 1% high and 2% for 50 bond lengths, and 1% high and 13% for 53 coordination numbers. No formation energy or thermal conductivity was compared.", "properties": {"density": {"bar": "met", "least_change_taken_as_resolved": "12%"}, "Young's modulus": {"bar": "missed, with an error in a change of 21% (23% among films), against a bar of 11% and 64% for predicting no change", "least_change_taken_as_resolved": "26%"}, "refractive index": {"bar": "missed, with an error in a change of 4.1% among films, against a bar of 3.5% and 19% for predicting no change", "least_change_taken_as_resolved": "7%"}, "dielectric constant κ": {"bar": "missed, with an error in a change of 37% (45% among films), against a bar of 15% and 90% for predicting no change", "least_change_taken_as_resolved": "57%"}, "Tauc gap": {"bar": "missed, with an error in a change of 23%, against a bar of 9% and 39% for predicting no change", "least_change_taken_as_resolved": "26%"}, "mean bond length": {"bar": "missed, with an error in a change of 2.7% among films, against a bar of 2% and 22% for predicting no change", "least_change_taken_as_resolved": "4%"}, "mean coordination number": {"bar": "missed, with an error in a change of 13% (15% among films), against a bar of 10% and 69% for predicting no change", "least_change_taken_as_resolved": "17%"}}}, "atoms_in_the_cell": {"Ca": 8, "O": 64, "Si": 28}, "density_g_per_cm3": 2.52, "youngs_modulus_gpa": 72.446, "mean_coordination": 4.417, "mean_bond_length_angstrom": 1.841, "formation_energy_ev_per_atom": -3.063, "static_dielectric_constant": 5.623, "refractive_index": 1.547, "tauc_gap_ev": 7.008, "bulk_modulus_gpa": 47.319, "shear_modulus_gpa": 29.099, "electronic_dielectric_constant": 2.363, "hse06_gap_between_levels_at_gamma_ev": 6.122, "failures": [], "structure_from_the_learned_potential": {"cubic_cell_side_angstrom": 11.207, "positions_angstrom": {"Ca": [[8.978, 9.723, 7.537], [3.749, 7.173, 3.634], [10.96, 7.118, 10.442], [7.181, 7.733, 5.501], [8.142, 5.328, 8.162], [4.114, 9.935, 5.459], [8.683, 8.362, 1.504], [0.922, 10.952, 5.399]], "O": [[2.657, 10.689, 3.83], [3.348, 10.538, 1.083], [0.209, 7.745, 4.002], [1.797, 6.236, 2.344], [1.742, 3.133, 1.805], [7.63, 5.366, 5.98], [3.128, 0.666, 9.252], [10.056, 2.706, 5.525], [6.356, 3.073, 11.122], [5.614, 1.048, 7.346], [10.984, 6.28, 6.102], [5.961, 8.746, 1.395], [9.954, 0.11, 6.142], [2.05, 9.485, 8.628], [10.134, 5.882, 8.661], [8.82, 3.531, 11.122], [3.484, 4.609, 0.792], [7.049, 10.536, 8.874], [2.937, 5.062, 6.418], [9.728, 11.125, 2.426], [1.816, 6.456, 10.876], [0.285, 1.375, 3.827], [6.058, 5.251, 9.569], [10.659, 2.146, 1.487], [6.591, 9.911, 6.391], [0.987, 11.084, 1.776], [0.592, 8.836, 6.369], [6.337, 4.783, 3.669], [4.54, 10.008, 8.017], [8.306, 1.182, 4.231], [10.679, 8.899, 8.786], [7.732, 1.584, 1.716], [1.475, 3.103, 5.405], [2.629, 11.141, 6.702], [8.005, 1.773, 6.73], [7.518, 10.196, 2.935], [4.463, 3.058, 9.36], [5.144, 5.948, 5.556], [3.995, 1.909, 1.025], [0.725, 4.391, 7.606], [4.331, 6.591, 8.088], [5.325, 0.002, 2.432], [8.428, 4.794, 2.123], [3.94, 7.07, 1.292], [8.038, 9.84, 0.012], [2.216, 2.778, 10.463], [11.106, 3.942, 3.409], [6.906, 7.257, 8.075], [5.91, 3.322, 5.938], [5.299, 8.882, 3.877], [2.035, 8.689, 2.411], [2.586, 2.681, 7.705], [1.215, 7.019, 8.146], [7.701, 7.113, 3.307], [5.652, 0.094, 11.033], [7.986, 1.151, 10.385], [8.918, 6.328, 0.002], [10.824, 4.737, 0.927], [3.357, 7.697, 5.794], [6.309, 6.132, 1.334], [6.851, 3.199, 8.432], [10.878, 7.848, 1.433], [9.325, 8.327, 5.735], [5.423, 7.577, 10.354]], "Si": [[0.836, 8.61, 8.017], [8.236, 0.465, 2.795], [2.678, 6.058, 0.886], [5.989, 10.665, 7.654], [11.049, 0.826, 2.323], [0.13, 5.886, 7.647], [0.807, 7.599, 2.489], [1.968, 3.828, 6.774], [5.894, 3.652, 9.693], [3.041, 10.67, 8.163], [5.968, 9.725, 2.697], [3.067, 2.277, 9.177], [9.113, 1.366, 5.643], [5.688, 6.768, 8.971], [7.222, 5.738, 2.661], [5.44, 7.357, 0.737], [10.797, 7.776, 5.5], [6.326, 4.786, 5.305], [0.125, 2.86, 4.57], [0.19, 3.565, 1.854], [4.585, 0.384, 1.017], [6.552, 2.338, 7.067], [3.875, 6.39, 6.554], [2.917, 3.088, 0.699], [7.188, 10.921, 10.482], [9.188, 4.934, 0.688], [7.782, 2.334, 0.25], [2.308, 10.296, 2.323]]}}, "structure_relaxed_by_dft": {"cubic_cell_side_angstrom": 11.198, "positions_angstrom": {"Ca": [[8.974, 9.701, 7.531], [3.736, 7.169, 3.635], [10.947, 7.12, 10.434], [7.173, 7.733, 5.48], [8.134, 5.338, 8.162], [4.121, 9.949, 5.451], [8.664, 8.348, 1.502], [0.915, 10.926, 5.386]], "O": [[2.655, 10.672, 3.822], [3.358, 10.517, 1.076], [0.209, 7.737, 3.998], [1.796, 6.228, 2.34], [1.745, 3.15, 1.81], [7.626, 5.361, 5.982], [3.127, 0.662, 9.251], [10.059, 2.699, 5.538], [6.358, 3.085, 11.126], [5.605, 1.043, 7.356], [10.983, 6.262, 6.099], [5.959, 8.745, 1.398], [9.949, 0.092, 6.13], [2.05, 9.463, 8.635], [10.129, 5.878, 8.661], [8.82, 3.534, 11.101], [3.484, 4.614, 0.778], [7.048, 10.518, 8.868], [2.941, 5.065, 6.414], [9.729, 11.114, 2.429], [1.814, 6.464, 10.86], [0.286, 1.378, 3.824], [6.047, 5.259, 9.551], [10.654, 2.155, 1.483], [6.582, 9.904, 6.377], [0.997, 11.089, 1.763], [0.598, 8.816, 6.361], [6.32, 4.78, 3.669], [4.539, 9.99, 8.018], [8.307, 1.193, 4.232], [10.67, 8.873, 8.769], [7.734, 1.582, 1.713], [1.489, 3.104, 5.396], [2.613, 11.114, 6.702], [7.997, 1.758, 6.734], [7.517, 10.189, 2.947], [4.46, 3.056, 9.375], [5.144, 5.953, 5.56], [3.987, 1.907, 1.02], [0.732, 4.374, 7.606], [4.33, 6.611, 8.082], [5.325, 0.007, 2.43], [8.414, 4.781, 2.118], [3.933, 7.075, 1.292], [8.029, 9.836, 0.025], [2.203, 2.779, 10.455], [11.093, 3.947, 3.414], [6.913, 7.271, 8.071], [5.899, 3.318, 5.943], [5.291, 8.871, 3.878], [2.02, 8.681, 2.391], [2.607, 2.678, 7.695], [1.227, 7.0, 8.135], [7.682, 7.107, 3.298], [5.65, 0.1, 11.016], [7.978, 1.154, 10.372], [8.896, 6.333, 0.0], [10.813, 4.748, 0.932], [3.349, 7.707, 5.785], [6.297, 6.124, 1.326], [6.845, 3.197, 8.434], [10.855, 7.832, 1.429], [9.314, 8.308, 5.731], [5.417, 7.587, 10.346]], "Si": [[0.844, 8.59, 8.008], [8.237, 0.466, 2.798], [2.678, 6.061, 0.879], [5.985, 10.652, 7.651], [11.046, 0.831, 2.316], [0.136, 5.866, 7.645], [0.798, 7.587, 2.482], [1.979, 3.823, 6.769], [5.89, 3.659, 9.694], [3.037, 10.652, 8.166], [5.967, 9.72, 2.701], [3.066, 2.275, 9.175], [9.111, 1.36, 5.647], [5.688, 6.783, 8.963], [7.205, 5.726, 2.653], [5.434, 7.359, 0.736], [10.788, 7.757, 5.496], [6.317, 4.783, 5.307], [0.129, 2.863, 4.573], [0.19, 3.575, 1.859], [4.586, 0.385, 1.013], [6.547, 2.334, 7.071], [3.87, 6.398, 6.55], [2.913, 3.091, 0.696], [7.185, 10.915, 10.474], [9.178, 4.935, 0.683], [7.782, 2.336, 0.249], [2.308, 10.285, 2.309]]}}, "run_times": ["melt and quench on the learned potential PET-MAD-S 1.6 (with VASP's single points, to correct its pressure), 6 runs (100 atoms): 4,132 to 8,112 s each on 4 vCPUs (AMD EPYC, Intel Xeon).", "r²SCAN+rVV10 relaxation in VASP, 6 runs (100 atoms): 493 to 1,715 s each on 16 vCPUs (AMD EPYC, Intel Xeon).", "r²SCAN response to a field in VASP, 4 runs (100 atoms): 1,079 to 2,523 s each on 16 vCPUs (AMD EPYC, Intel Xeon).", "r²SCAN response to a field in VASP (again, by damped steps, as the Born charges had missed their sum rule), 3 runs (100 atoms): 2,355 to 3,127 s each on 16 vCPUs (AMD EPYC).", "r²SCAN+rVV10 force constants in VASP, 4 runs (100 atoms): 554 to 957 s each on 16 vCPUs (AMD EPYC).", "r²SCAN+rVV10 elastic constants in VASP, 6 runs (100 atoms): 883 to 1,369 s each on 16 vCPUs (AMD EPYC, Intel Xeon).", "HSE06 levels in VASP, 4 runs (100 atoms): 143 to 207 s each on 16 vCPUs (AMD EPYC, Intel Xeon).", "r²SCAN optical spectrum in VASP, 4 runs (100 atoms): 477 to 852 s each on 16 vCPUs (AMD EPYC)."]}